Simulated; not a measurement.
{"step": "Al(CH3CH(CH2)CH3)2Cl* → Al(CH3CH(CH2)CH3)Cl* + CH3CH(CH2)CH3*", "abbreviations": {"CH3CH(CH2)CH3": "isobutyl, C4H9"}, "face": "NiAl(100)", "about": "Part of a network of reactions for the thermal atomic layer deposition of NiAl on itself. The slab was cut from the crystal at rev-vdW-DF2's lattice (a = 2.881 Å), and is 8.6 Å thick, with its lowest 57% of atoms held and Al outermost. In rev-vdW-DF2 its surface energy is 26% above that of the lowest face that was tried, (110), at chemical potentials midway between those of the film's equilibria with its two neighbouring solids. In rev-vdW-DF2's tests of this slab with Cl, CO and an adatom, a finer k-mesh than the energies' moved an energy of adsorption by up to 0.02 eV (1.4%), a wider cell (where the site was the same) by 0.007 eV (0.4%), and more held layers by 0.03 eV (1.9%), where the percentages are of those energies' mean size.", "method": "Plane-wave PAW DFT in our DFT code. rev-vdW-DF2 made the structures and vibrations, from starts that learned potentials proposed, and r²SCAN+rVV10, optB88-vdW and RPBE are single points on those structures. optB88-vdW is close kin to rev-vdW-DF2, so their agreement shows little, and RPBE has no dispersion, so it binds large fragments too weakly. A star marks what is adsorbed. Each fragment is alone in its cell on a clean face, where a film that grows is crowded and rough. Energies are electronic, with no zero-point energy unless they say so. The slab is Al72Ni54, with its lowest 72 atoms held, in a cell of 1.49 nm² by 27.5 Å, with a dipole correction. Its k-mesh is 2×2 shifted for structures and 3×3 shifted for energies, which are extrapolated from a Gaussian smearing of 0.2 eV. Each energy had a search for lower electronic states. rev-vdW-DF2's also tested for a magnet, and the other methods have spin only where it found one. Wavenumbers are with the slab held still, so by the reduced mass the stretch of a bond to one of its atoms is too low, by up to about half where that atom is much the lighter. Reactants and products are each at their lowest found, and apart, from runs that aren't among those timed here. Free molecules and solids were relaxed in rev-vdW-DF2 too, in cells and meshes of their own, and each method has one cutoff for them and the slab. Atoms count as bonded within 1.22 times the sum of their covalent radii plus 0.1 Å, and hollows of different stacking aren't told apart.", "search": "The learned potential PET-MAD began 18 scans and 40 guesses with the bonds half made, and refined the lowest, which it also tried at 24 other places. Another learned potential climbed from 32 copies of the lowest tops. DFT tried 5 of the lowest paths, and a lower one may exist. Moves between sites and conformers are taken to be faster than the step. One calculator jumped between all these structures, which is the likely cause of any warning on its trajectory's energy.", "known_errors": ["Against 15 barriers of small molecules on Ru, Rh, Ir and NiAl, derived from measurements (three are those of functionals that match molecular beams, one of them RPBE), the mean absolute error was 0.41 eV (46% of the mean size) in rev-vdW-DF2, 0.50 (55%) in r²SCAN+rVV10, 0.35 (39%) in optB88-vdW and 0.16 (18%) in RPBE. On average rev-vdW-DF2 put the 7 from the gas 0.56 eV (77%) too low, the 5 splittings on the surface 0.29 eV (31%) too low and the 3 recombinations 0.28 eV (22%) too high. In rev-vdW-DF2, 29 differences between them of over 0.2 eV (0.87 on average) were 58% off, and 86% had the right sign. So rev-vdW-DF2 missed our pass mark (0.2 eV and 25%, with differences under 50% off and 85% right in sign). RPBE met it. Trends between faces are barely tested. No measured case had a halogen, a precursor or a large ligand, or was on Mo or a silicide.", "In all 26 whole reactions that were checked against tabulated enthalpies (of metal halides, carbonyls and RuO₄), all four methods put the way from the gaseous precursor to the film too far uphill, by a mean 1.6 to 1.9 eV a molecule (47% to 57% of the mean size). Their spread doesn't show this error, and how it's shared among the steps is unknown.", "A random 162 steps were searched again on PET-MAD alone, about three times as hard and from another seed. In rev-vdW-DF2 its top was over 0.1 eV lower (about 14% of a typical barrier) in 24, and that much higher in 11. Only 10 of the lower ones were converged saddles that lead to the products, and those were at most 0.5 eV lower.", "As a test of the program alone, VASP made r²SCAN+rVV10 single points on the same structures for 1099 steps of smaller fragments without spin. Its barriers differed from our DFT code's by a mean 0.004 eV (0.6% of their mean size), and by at most 0.03."], "outcome": "The top is a saddle that was converged on DFT's forces, with a negative curvature along its mode. DFT relaxations from its two sides gave the structures before and after it. Those could stop at 0.05 eV/Å, so either may be a shelf and no true minimum.", "top_above_the_reactants_eV": {"rev-vdW-DF2": 0.36, "r²SCAN+rVV10": 0.35, "optB88-vdW": 0.44, "RPBE": 0.27, "range": "0.17 eV, 48% of their mean size (0.09 eV without RPBE)"}, "top_above_the_free_molecule_eV": {"rev-vdW-DF2": -1.9, "r²SCAN+rVV10": -2.06, "optB88-vdW": -1.97, "RPBE": -0.45, "range": "1.61 eV, 101% of their mean size (0.16 eV without RPBE)", "signs": "agree"}, "reaction_energy_eV": {"rev-vdW-DF2": -0.51, "r²SCAN+rVV10": -0.49, "optB88-vdW": -0.47, "RPBE": -0.77, "range": "0.30 eV, 54% of their mean size (0.04 eV without RPBE)", "signs": "agree"}, "rates": {"about": "By transition-state theory, at kT/h over the highest in free energy of the top and the two sides, with no tunnelling, diffusion or count of equivalent paths. Where two fragments meet, a constant is per site, and is to be multiplied by both coverages. The adsorbate's atoms vibrate harmonically on a rigid slab, with imaginary modes and those under 50 cm⁻¹ raised to that, which understates the entropy of what is loosely bound.", "°C": [200, 300, 400], "forward": {"rev-vdW-DF2_zero_point_change_to_the_top_eV": 0.04, "rev-vdW-DF2_prefactor_over_the_top_at_300_°C_per_s": "3.6e+12", "log10_rate_constant_per_s": {"rev-vdW-DF2": [8.2, 9.0, 9.5], "r²SCAN+rVV10": [8.3, 9.1, 9.6], "optB88-vdW": [7.4, 8.3, 9.0], "RPBE": [9.2, 9.8, 10.2], "range": [1.8, 1.5, 1.2], "range_without_RPBE": [0.9, 0.8, 0.6]}}, "backward": {"rev-vdW-DF2_zero_point_change_to_the_top_eV": 0.02, "rev-vdW-DF2_prefactor_over_the_top_at_300_°C_per_s": "1.1e+12", "log10_rate_constant_per_s": {"rev-vdW-DF2": [2.6, 4.2, 5.4], "r²SCAN+rVV10": [2.9, 4.5, 5.6], "optB88-vdW": [2.2, 3.9, 5.1], "RPBE": [0.8, 2.8, 4.2], "range": [2.1, 1.7, 1.4], "range_without_RPBE": [0.7, 0.6, 0.5]}}, "from_the_gas": {"about": "Of an ideal gas that is trapped at every collision, and then either leaves or takes this step, on 15 sites a nm².", "collisions_per_site_and_s_at_10_Pa": [6100.0, 5500.0, 5100.0], "log10_chance_per_collision": {"rev-vdW-DF2": [0.0, 0.0, 0.0], "r²SCAN+rVV10": [0.0, 0.0, 0.0], "optB88-vdW": [0.0, 0.0, 0.0], "RPBE": [-1.7, -2.4, -2.9], "range": [1.7, 2.4, 2.9], "range_without_RPBE": [0.0, 0.0, 0.0]}}}, "in_rev-vdW-DF2": {"apart": {"Al(CH3CH(CH2)CH3)2Cl*": "Al to 1 Al; Cl to 1 Al", "Al(CH3CH(CH2)CH3)Cl*": "Al to 2 Al; Cl to 1 Al", "CH3CH(CH2)CH3*": "C to 1 Al"}, "along_the_path": {"before": {"eV_against_the_top_on_the_structures_mesh": -0.05, "parting_Al1–C15_Å": 2.13, "bonded": "Al to 2 Al; C to 1 Al; Cl to 1 Al"}, "top": {"eV_against_the_top_on_the_structures_mesh": 0.0, "parting_Al1–C15_Å": 2.44, "bonded": "Al to 3 Al; C to 1 Al; Cl to 1 Al"}, "after": {"eV_against_the_top_on_the_structures_mesh": -0.27, "parting_Al1–C15_Å": 3.67, "bonded": "Al to 2 Al; C to 1 Al; Cl to 1 Al"}}, "at_the_top": {"bonds_to_the_slab_Å": {"Al1–Al(s)": [2.65, 2.8, 2.99], "C15–Al(s)": [2.16], "Cl28–Al(s)": [2.31]}, "own_bonds_Å": {"Al1–C2": 1.98, "C2–C5": 1.54, "C5–C7": 1.53, "C5–C11": 1.53, "Al1–C15": 2.44, "C15–C18": 1.54, "C18–C20": 1.53, "C18–C24": 1.53, "Al1–Cl28": 2.43}, "bader_charge_e": -1.14, "bader_charges_e": {"Al1": 1.29, "C2": -0.66, "C5": 0.08, "C7": 0.01, "C11": 0.03, "C15": -0.79, "C18": 0.09, "C20": 0.0, "C24": 0.02, "Cl28": -0.89}, "work_function_eV": {"clean": 4.24, "with_it": 4.05}, "largest_move_of_a_slab_atom_Å": 0.21, "wavenumbers_cm-1": "102i 27 43 50 61 66 71 88 99 124 139 154 175 195 200 221 241 242 267 271 276 338 355 379 386 413 496 529 621 645 801 804 894 901 917 928 936 943 972 990 1041 1053 1139 1145 1152 1161 1179 1185 1293 1299 1305 1314 1336 1342 1349 1362 1363 1384 1426 1427 1431 1436 1444 1446 1449 1450 2762 2847 2864 2891 2897 2904 2923 2924 2935 2941 2960 2962 2985 2988 2989 2993 3001 3001", "structure_Å": "Al1 0.00 0.00 2.13; C2 0.56 -0.55 3.95; H3 -0.10 -1.42 4.19; H4 0.34 0.21 4.71; C5 2.03 -0.98 4.04; H6 2.26 -1.64 3.18; C7 2.97 0.23 3.95; H8 2.84 0.78 3.00; H9 4.02 -0.07 4.01; H10 2.77 0.94 4.78; C11 2.31 -1.77 5.32; H12 2.10 -1.15 6.21; H13 3.36 -2.10 5.37; H14 1.67 -2.66 5.38; C15 -0.05 2.43 2.32; H16 0.92 2.02 2.67; H17 0.31 3.43 1.96; C18 -0.93 2.73 3.55; H19 -1.27 1.79 4.00; C20 -2.17 3.55 3.21; H21 -1.89 4.52 2.76; H22 -2.83 3.01 2.50; H23 -2.77 3.77 4.11; C24 -0.09 3.46 4.61; H25 0.27 4.43 4.21; H26 0.79 2.87 4.89; H27 -0.68 3.66 5.51; Cl28 -2.42 0.04 2.33; Al(s) -0.40 -1.82 0.04; Al(s) -0.45 2.24 0.20; Al(s) 1.59 0.17 0.02; Al(s) -2.53 0.20 0.02"}}, "notes": ["Whatever has over nine atoms other than H is in a wider cell than the rest. Each energy is taken against its own cell's clean slab.", "No barrier was sought between the gas and its adsorbed state."], "run_times": ["a search for a fragment's poses with the learned potential PET-MAD (154 atoms): 1,552 s on 16 vCPUs (AMD EPYC).", "a search for a step's saddles with the learned potential PET-MAD (154 atoms): 2,782 s on 16 vCPUs (Intel Xeon).", "rev-vdW-DF2 search for a saddle and its ends in our DFT code, with the learned potential PET-MAD choosing the steps, 2 runs (154 atoms): 1,123 to 5,269 s each on 16 vCPUs (AMD EPYC, Intel Xeon).", "rev-vdW-DF2 relaxation of a slab in our DFT code (126 atoms): 69 s on 16 vCPUs (Intel Xeon).", "rev-vdW-DF2 single point on a slab in our DFT code, with a search for lower electronic states, 3 runs (126 to 154 atoms): 41 to 799 s each on 16 vCPUs (AMD EPYC).", "r²SCAN+rVV10 single point on a slab in our DFT code, with a search for lower electronic states, 2 runs (126 to 154 atoms): 311 to 438 s each on 16 vCPUs (AMD EPYC, Intel Xeon).", "optB88-vdW single point on a slab in our DFT code, with a search for lower electronic states, 2 runs (126 to 154 atoms): 182 to 259 s each on 16 vCPUs (Intel Xeon).", "RPBE single point on a slab in our DFT code, with a search for lower electronic states, 2 runs (126 to 154 atoms): 108 to 196 s each on 16 vCPUs (AMD EPYC, Intel Xeon).", "searches for saddles and their ends with a learned potential, and not DFT (154 atoms): 20 s on one shared H100.", "rev-vdW-DF2 force constants of an adsorbate by finite differences in our DFT code, 5 runs (154 atoms): 938 to 2,064 s each on 16 vCPUs (AMD EPYC, Intel Xeon)."]}